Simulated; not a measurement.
{"property": "binding of a point defect to a dislocation", "host": "GaP", "host_structure": "zinc-blende", "dislocation": "30° Shockley partial", "burgers_vector": "1/6⟨112⟩, 2.23 Å long", "line": "⟨110⟩", "glide_plane": "{111}", "core": "P core", "form": "glide set, with its core atoms paired along the line", "defect": "Ge in place of Ga", "series": ["Substitutes for Ga, and its vacancy, at the 30° Shockley partial (P core) in GaP, by defect", "Ge in place of Ga at the dislocations of GaP, by dislocation"], "definition": "The defect's energy in the perfect crystal less that at its best place found at the core, each over the same cell without it, so that a positive value means attraction. The defect is defined by the atoms added and removed, and may take any shape. The main value has the Fermi level at the middle of each method's own gap, and on each side the charge that HSE06 makes stable there, among those found. The cores' own bands keep their filling.", "cell": "A periodic cell of 576 atoms, 15.4 Å long along the line, has two straight dislocations of opposite sign, joined by a ribbon of intrinsic stacking fault. Each lies 19 Å from the nearest other, and the cell was strained to cancel its mean stress, except along the line. The two cores are chemically unlike, and can carry opposite charges, which shifts each one's electrostatic potential. One dislocation takes the defect.", "method": "Plane-wave PAW DFT in our DFT code, at 0 K, with no vibrations or spin–orbit coupling. Every run has a cutoff of 330 eV (the middle of its fade, and below the program's default for many elements) and Gaussian smearing of 0.01 eV. r²SCAN relaxed the structures, at its own lattice. The values in HSE06 and a dielectric-dependent r²SCAN hybrid (10.7% exact exchange, which is 1/ε∞ in r²SCAN) are single points on those. Each supercell's energy follows our DFT code's search for lower electronic states, magnetic ones included. The reference is a perfect supercell of 576 atoms with the same length along the line. Forces are under 0.02 eV/Å, at the k-point (¼, ¼, ¼). Charged cells have Kumagai and Oba's correction, with r²SCAN's static permittivity (a mean of 11.4), and the two cells are aligned by the potential at the atoms farthest from the cores. A charge counts only where our own test finds its carriers bound to the defect, and not spread through the cell or along a core. A carrier that only a hybrid's own relaxation would trap is missed.", "search": "At the core the learned potential PET-MAD made 67 relaxations, from unlike sites and from random leaps. At each charge of the main search another learned potential relaxed 47 starts. DFT relaxed 26 structures: the lowest of those and some sites picked for their strain or bonding, and at other charges its own lowest and some with a bond opened. The perfect crystal was searched likewise, with 7 in DFT.", "known_errors": "This kind of calculation missed its small check against measurements. In Si, r²SCAN binds neutral O 44% and neutral B 90% more strongly than measured, and neutral Au 53% more weakly, though measurements average over sites. A weaker check of sites, mostly against images of nitride alloys, passed with 9 of 10: in eight cases in GaN, AlN and diamond (four from one experiment) r²SCAN puts the solute on the observed side of the core, as its size alone would, and in GaN it picks the dislocation that gathers more Al, but not the one that gathers more Mg. Binding energies in other hosts, and the charge levels, are unchecked. In 15 repeats, a cell with 1.8 times the atoms changed r²SCAN's binding by 0.025 eV (3%) on average, and by up to 0.08 eV (20%) for a charged dopant in GaAs. In 5, a longer line changed it by 0.016 eV (1%) on average. In 29 random cases, two searches from different seeds, one twice as wide and neither with exchanges of atoms, gave main values within 0.05 eV in 25. For a vacancy and an interstitial in SiC they differed by 0.6 and 0.7 eV (19 and 66%). In 6 cases the energy at some charge differed by over 0.1 eV, so the other charges and the levels are less sure. On 67 bindings in 14 semiconductors, r²SCAN in VASP differed by 0.024 eV (2%) on average, and at most by 0.18 eV (43%), for Cu in InP. That leaves out five in which VASP ended in another spin state, and those in which it gave no value. In 58 tests of r²SCAN, PBEsol and RPBE on small cells, these settings gave forces within 0.5% of those at 600 eV with the default cores.", "doubts": ["A charged defect's binding here includes the electrostatic potential of a charged line, which depends on the distance to the other core, and in a real crystal on its screening.", "Some of these results are doubtful; see the notes after them."], "charge": {"at_the_core": -1, "in_the_perfect_crystal": 1}, "binding_energy_eV": {"r²SCAN": 0.47, "HSE06": 0.2, "dielectric-dependent r²SCAN hybrid": 0.4}, "agreement": "All find attraction. They span 0.27 eV, or 76% of their mean size.", "by_charge": {"+1": {"r²SCAN at the core": "4 P at 2.30–2.35 Å, 0.0 μB", "r²SCAN in the perfect crystal": "4 P at 2.35 Å, 0.0 μB", "binding_eV": {"r²SCAN": 0.01, "HSE06": 0.02}}, "0": {"r²SCAN at the core": "4 P at 2.30–2.36 Å, 1.0 μB", "r²SCAN in the perfect crystal": "4 P at 2.42–2.43 Å, 1.0 μB", "binding_eV": {"r²SCAN": 0.57}}, "−1": {"r²SCAN at the core": "4 P at 2.28–2.38 Å, 0.0 μB", "r²SCAN in the perfect crystal": "4 P at 2.46–2.48 Å, 0.0 μB, and metastable, as freeing carriers to a band gains 0.06 eV"}, "−2": {"r²SCAN at the core": "4 P at 2.27–2.37 Å, 1.0 μB, but not stable while the clean core is neutral, so the core itself may hold these carriers", "r²SCAN in the perfect crystal": "not calculated"}, "−3": {"r²SCAN at the core": "4 P at 2.27–2.37 Å, 0.0 μB, but not stable while the clean core is neutral, so the core itself may hold these carriers", "r²SCAN in the perfect crystal": "leaves electrons in a band"}}, "charge_levels": {"about": "Transitions between the charges that count, in eV above the perfect crystal's valence edge, so with no shallow, hydrogen-like ones. HSE06 has only the charges that r²SCAN makes stable, or nearly so, in or near its gap, at the core or in the crystal. The core's are given only within the window in which the clean core stays neutral, as judged by the clean array's bands and by opening a bond to trap two carriers.", "r²SCAN": {"crystal's_gap": 1.85, "in_the_perfect_crystal": {"+1/0": 1.67}, "window": [0.29, 1.0], "at_the_core": {"+1/−1": 0.7}, "binding_eV_with_the_Fermi_level_at_the_window's_ends": [0.01, 0.62]}, "HSE06": {"crystal's_gap": 2.23, "in_the_perfect_crystal": {"+1/0": 2.05}, "window": [0.36, 1.34], "at_the_core": {"+1/−1": 1.03}, "binding_eV_with_the_Fermi_level_at_the_window's_ends": [0.02, 0.65]}}, "by_place": {"about": "r²SCAN's binding at each unlike place that it relaxed, with the charge +1 there and in the perfect crystal. It leaves out 1 where the defect didn't hold that charge or the other dislocation changed, which may be lower.", "columns": ["x from the core's middle (Å)", "y", "the clean site's volume (% over the crystal's)", "nearest atoms", "binding (eV)"], "rows": [[-8.6, 9.7, 0.2, "4 P at 2.35–2.36 Å", 0.01, "between the dislocations"], [0.9, -6.2, -2.9, "4 P at 2.30–2.35 Å", 0.01], [5.2, 0.2, -1.7, "4 P at 2.30–2.36 Å", -0.03], [-2.3, 0.2, 0.5, "4 P at 2.32–2.39 Å", -0.15], [1.9, 0.2, -0.3, "4 P at 2.32–2.38 Å", -0.16], [1.8, 0.2, 9.5, "4 P at 2.35–2.45 Å", -0.36]]}, "structures_in_r²SCAN": {"about": "Of the main states. Atoms are given in Å from the guest, with z along the line, and at the core y normal to {111}. The crystal's nearest neighbours are 2.36 Å apart. A Löwdin charge depends on its basis, and suits only a comparison of the two places.", "clean_core": {"period_ang": 7.71, "in_7.71_ang_of_line": {"rings_of_3_4_5_or_7_atoms": {"5": 3}, "atoms_without_their_four_usual_neighbours": {"P bonded to 3 Ga and 1 P": 2}}, "shortest_and_longest_bonds_ang": {"Ga–P": [2.31, 2.46], "P–P": [2.26, 2.26]}, "least_and_greatest_bond_angle_deg": [90, 126]}, "at_the_core": {"ang_from_the_core's_middle": 3.0, "side": "the extra half-plane's (compressed)", "clean_site's_Voronoi_volume_percent_over_the_crystal's": 0.5, "clean_site's_neighbours": {"P": 4}, "electron's_potential_energy_at_the_clean_site_over_the_far_atoms'_eV": -0.19, "nearest_atoms": "4 P at 2.28–2.38 Å", "ang_off_its_site": 0.19, "host_atoms_that_moved_over_0.3_bonds": 2, "Lowdin_charge_e": 0.33, "moment_added_to_the_cell_muB": 0.0, "charge_correction_eV": 0.06, "atoms": ["Ge 0.00 0.00 0.00", "P -0.08 2.20 -0.60", "P -2.19 -0.81 0.21", "P 1.06 -0.75 1.96", "P 1.10 -0.84 -1.93", "Ga -3.26 0.05 -1.69", "Ga 3.27 0.04 1.75", "Ga -1.95 3.14 0.43", "Ga 2.02 3.11 -0.35", "Ga 1.09 -3.13 1.95", "Ga -2.20 -3.18 0.16", "Ga 1.12 -3.20 -1.92", "Ga 0.01 -0.09 -3.90", "Ga 3.30 0.02 -2.10", "Ga -3.25 0.03 2.22", "Ga -0.02 0.05 3.99", "P 3.11 2.38 1.62", "P -3.14 2.40 -1.55"]}, "in_the_perfect_crystal": {"nearest_atoms": "4 P at 2.35 Å", "ang_off_its_site": 0.0, "host_atoms_that_moved_over_0.3_bonds": 0, "Lowdin_charge_e": 0.33, "moment_added_to_the_cell_muB": 0.0, "charge_correction_eV": 0.07, "atoms": ["Ge 0.00 0.00 0.00", "P 0.00 2.35 0.00", "P -2.22 -0.78 0.00", "P 1.11 -0.78 1.92", "P 1.11 -0.78 -1.92", "Ga 3.36 0.02 1.92", "Ga 3.36 0.02 -1.92", "Ga -1.13 3.14 1.95", "Ga -1.13 3.14 -1.95", "Ga 1.11 -3.18 1.92", "Ga 1.11 -3.18 -1.92", "Ga 2.26 3.15 0.00", "Ga -3.34 0.02 1.95", "Ga -3.34 0.02 -1.95", "Ga -2.21 -3.18 0.00", "Ga -0.02 0.02 -3.87", "Ga -0.02 0.02 3.87"]}}, "notes_on_the_results": {"doubts": ["Atoms over two bonds from the defect moved by up to 1.5 Å, so the core has shifted or been rebuilt, and the value holds for one defect in each 15 Å of line."]}, "run_times": ["r²SCAN relaxation of the host alone in the dipole's cell, with a search for lower electronic states, in our DFT code (576 atoms): 46 s on one H200.", "a search of a defect's sites and shapes, with the learned potential PET-MAD, 2 runs (576 atoms): 153 to 549 s each on 16 vCPUs (AMD EPYC, Intel Xeon).", "r²SCAN relaxation of the defect in the dipole's cell, with a search for lower electronic states, in our DFT code, 26 runs (576 atoms): 42 to 128 s each on one H100.", "relaxations with a learned potential, and not DFT, 9 runs (576 atoms): 3 to 11 s each on one shared H100.", "r²SCAN relaxation of the host after the guest has left, in the dipole's cell, with a search for lower electronic states, in our DFT code, 6 runs (576 atoms): 44 to 83 s each on one H100.", "HSE06 single point of the defect in the dipole's cell, with a search for lower electronic states, in our DFT code, 3 runs (576 atoms): 88 to 90 s each on one H100.", "HSE06 single point of the host alone in the dipole's cell, with a search for lower electronic states, in our DFT code (576 atoms): 86 s on one H100.", "r²SCAN relaxation of carriers that the clean core traps, in the dipole's cell, with a search for lower electronic states, in our DFT code, 2 runs (576 atoms): 45 to 58 s each on one H200.", "HSE06 single point of carriers that the clean core traps, in the dipole's cell, with a search for lower electronic states, in our DFT code (576 atoms): 82 s on one H200.", "dielectric-dependent r²SCAN hybrid single point of the defect in the dipole's cell, with a search for lower electronic states, in our DFT code (576 atoms): 119 s on one H100.", "dielectric-dependent r²SCAN hybrid single point of the host alone in the dipole's cell, with a search for lower electronic states, in our DFT code (576 atoms): 116 s on one H200.", "r²SCAN relaxation of the host alone in the perfect supercell, with a search for lower electronic states, in our DFT code (576 atoms): 35 s on one H200.", "r²SCAN relaxation of the defect in the perfect supercell, with a search for lower electronic states, in our DFT code, 7 runs (576 atoms): 42 to 126 s each on one H100.", "HSE06 single point of the defect in the perfect supercell, with a search for lower electronic states, in our DFT code, 3 runs (576 atoms): 91 to 110 s each on one H100.", "HSE06 single point of the host alone in the perfect supercell, with a search for lower electronic states, in our DFT code (576 atoms): 79 s on one H200.", "dielectric-dependent r²SCAN hybrid single point of the defect in the perfect supercell, with a search for lower electronic states, in our DFT code (576 atoms): 122 s on one H100.", "dielectric-dependent r²SCAN hybrid single point of the host alone in the perfect supercell, with a search for lower electronic states, in our DFT code (576 atoms): 112 s on one H200."]}